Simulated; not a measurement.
{"formula": "HfZrO4", "space_group": "P-1", "property": "a dopant's or impurity's charge states, levels and formation energy", "of": {"defect": "Br on O's site", "site": ["O", "2i", 0.4289, 0.167, 0.3435]}, "series": ["Guests on O's site in HfZrO4 (P-1)", "Br on O's site in different crystals"], "results": {"r²SCAN": {"method": {"name": "r²SCAN supercell at one k-point, searched from several starting structures in PBEsol, corrected for its size, and set against HSE06's band edges, with the energies of the states that are stable or nearly so from a larger supercell of 144 atoms", "program": "VASP 6.6.1 for the supercells and the alignment of the band edges, and our DFT code for the host's permittivities, gap in HSE06 and competing phases, with our own scripts for the search, the relaxations and the size correction", "known_error": "As it's run here, 16 levels of single donors were 0.12 eV from measured ones on average, or 39% of their mean depth. It gave no value for 4 more, which may be the harder ones. The tests of the method as it's run here weren't blind: the calculation, and our rules for which values count, were refined after results on those cases had been seen, though nothing was fitted to them. With earlier builds and no larger supercell, a blind test missed our pass mark on 20 donors, whose depths were 0.15 eV from measured ones on average (75% of the mean depth). Formation energies were checked only for 8 interstitial 3d metals in Si, and were 0.43 eV (16%) from measured ones on average, and mostly too low.", "formation_energies": "They are VASP's, all lowered by 0.12 eV, which is our DFT code's difference from it on single points at a charge of +1, each with its own elements. That is because VASP's PAW files here are lighter."}, "values": {"host_band_gap_in_HSE06_eV": 5.38, "stable_charges": [3, 1, 0], "further_charges_may_be_stable": true, "transition_levels": [{"charges": "+3/+1", "above_valence_band_eV": 0.95, "below_conduction_band_eV": 4.43}, {"charges": "+1/0", "rests_on": "the carrier's orbital in the distorted cell without it, which avoids self-interaction", "above_valence_band_eV": 4.6, "below_conduction_band_eV": 0.78, "kind": "electron localised at the defect"}], "formation_energy_with_fermi_level_at_valence_band_top_eV": {"+3": -2.4, "+2": -1.26, "+1": -0.5, "0": 4.1, "-1": 9.71}, "formation_energy_with_fermi_level_in_mid_gap_eV": 2.19, "growth_for_these_energies": {"favours_the_defect": "most", "chemical_potentials_from_elements_at_0_K_eV": {"Br": -1.94, "O": -5.3}, "in_equilibrium_with": ["solid ZrBr₂ from our own calculations", "solid ZrO₂ from the Materials Project"]}, "unpaired_electrons": {"+3": 0, "+1": 0, "0": 1}, "capture_of_a_carrier": {"charge_before": 3, "captures": "electron", "zero_phonon_line_eV": 4.24, "relaxation_energy_eV": 2.54, "mean_phonon_energy_meV": 50, "huang_rhys_factor": 50.3, "classical_barrier_to_nonradiative_capture_eV": 0.28, "emission_peak_if_radiative_eV": 1.7, "emission_width_at_300_K_eV": 0.97}}, "bader_charges": {"method": "Bader's partition of r²SCAN's density in our DFT code, on VASP's structures and spins, in units of e. They are usually much smaller than formal charges.", "by_the_cell's_charge": {"+3": {"guest": 0.19, "atom_that_it_replaces": -1.33, "nearest_neighbours": [{"element": "O", "count": 2, "mean_charge": -1.13, "in_the_perfect_crystal": -1.33}]}, "+1": {"guest": -0.59, "atom_that_it_replaces": -1.33, "nearest_neighbours": [{"element": "Hf", "count": 1, "mean_charge": 2.64, "in_the_perfect_crystal": 2.73}, {"element": "Zr", "count": 3, "mean_charge": 2.64, "in_the_perfect_crystal": 2.69}, {"element": "O", "count": 8, "mean_charge": -1.35, "in_the_perfect_crystal": -1.36}]}}}, "second_code": {"method": "Our DFT code repeated the stable states in r²SCAN as single points on VASP's structures and spins, with its own PAW files and its own energies of the elements. It then searched each for a lower electronic state, with the spin free and the atoms held. The structures, the band edges, any change in a larger supercell and any hydrogen-like estimate are taken from the first calculation, so those aren't checked. For a localised carrier only the closed shell at its structure was repeated, since its energy is taken from that.", "levels_above_valence_band": {"(+3/+1)": {"VASP_eV": 0.95, "dft_eV": 0.98, "difference_as_percent_of_the_gap": 0.6}, "(+1/0)": {"VASP_eV": 4.6, "dft_eV": 4.61, "difference_as_percent_of_the_gap": 0.3}}, "formation_energy_from_the_elements_in_mid_gap": {"VASP_eV": 5.67, "dft_eV": 5.55, "difference_as_percent": -2.2}, "search_by_charge": {"+3": "It found no state more than 0.05 eV lower.", "+1": "It found no state more than 0.05 eV lower."}}, "g0w0": {"method": "Our DFT code ran G₀W₀ from r²SCAN, without spin–orbit coupling, on the host's own cell, with a k-mesh of 3×3×3, and on the defect's closed shells, with the supercell's 72 sites and one k-point. A closed shell's quasiparticle gives the level with the atoms held, and our own code corrects that for the cell's size, taking its charge as a point. VASP's energy of the relaxation that follows is added where an electron leaves, and subtracted where one arrives. A level that takes several electrons at once is the mean of its steps. These levels weren't converged in the cell's size or checked against measurements, and a d or f level can depend strongly on the functional from which G₀W₀ starts.", "host's_gap_eV": 5.74, "levels": {"(+3/+1)": {"r²SCAN's_level_as_percent_of_HSE06's_gap": 18, "G₀W₀'s_level_above_its_valence_band_eV": 0.83, "as_percent_of_its_gap": 15, "steps": [{"from_charge": 3, "to_charge": 2, "G₀W₀'s_level_with_the_atoms_held_eV": 3.82, "r²SCAN's_relaxation_energy_eV": 2.54, "change_in_a_larger_supercell_eV": -0.02}, {"from_charge": 1, "to_charge": 2, "G₀W₀'s_level_with_the_atoms_held_eV": -0.16, "r²SCAN's_relaxation_energy_eV": 0.61, "change_in_a_larger_supercell_eV": -0.04}]}}}}, "HSE06": {"method": {"name": "HSE06 supercell at one k-point, with the atoms relaxed from where r²SCAN left them after a search in PBEsol, and corrected for its size, with r²SCAN's changes of energy in a larger supercell of 144 atoms", "program": "Our DFT code, after the semilocal runs in VASP 6.6.1, with our own scripts for the search, the relaxations and the size correction", "known_error": "As it's run here, 19 levels of single donors were 0.10 eV from measured ones on average, or 32% of their mean depth. It gave no value for 1 more, which may be the harder ones. The tests of the method as it's run here weren't blind: the calculation, and our rules for which values count, were refined after results on those cases had been seen, though nothing was fitted to them. With an earlier build of VASP, no larger supercell and the atoms held, a blind test missed our pass mark on 20 donors, whose depths were 0.13 eV from measured ones on average (59% of the mean depth)."}, "values": {"host_band_gap_eV": 5.45, "stable_charges": [3, 1, 0], "further_charges_may_be_stable": true, "transition_levels": [{"charges": "+3/+1", "above_valence_band_eV": 1.02, "below_conduction_band_eV": 4.43}, {"charges": "+1/0", "above_valence_band_eV": 4.89, "below_conduction_band_eV": 0.56}]}}, "DD-RSH-CAM": {"method": {"name": "DD-RSH-CAM supercell at one k-point, with the atoms relaxed from where r²SCAN left them after a search in PBEsol, and corrected for its size, with r²SCAN's changes of energy in a larger supercell of 144 atoms", "program": "Our DFT code, after the semilocal runs in VASP 6.6.1, with our own scripts for the search, the relaxations and the size correction", "known_error": "As it's run here, 20 levels of single donors were 0.15 eV from measured ones on average, or 50% of their mean depth, and mostly too deep. The tests of the method as it's run here weren't blind: the calculation, and our rules for which values count, were refined after results on those cases had been seen, though nothing was fitted to them. With an earlier build of VASP, no larger supercell and the atoms held, a blind test missed our pass mark on 17 donors, whose depths were 0.19 eV from measured ones on average (79% of the mean depth)."}, "values": {"host_band_gap_eV": 6.53, "stable_charges": [3, 1, 0, -1], "further_charges_may_be_stable": true, "transition_levels": [{"charges": "+3/+1", "above_valence_band_eV": 1.68, "below_conduction_band_eV": 4.84}, {"charges": "+1/0", "above_valence_band_eV": 5.62, "below_conduction_band_eV": 0.91}, {"charges": "0/-1", "above_valence_band_eV": 6.21, "below_conduction_band_eV": 0.32}]}}}, "formation_energy_from_the_elements_in_mid_gap": {"about": "The guest comes from its element at 0 K, and any atom that it replaces returns to its own, so no compound limits their chemical potentials. The Fermi level is in the middle of HSE06's gap, and each method has its own lowest charge there. The elements have r²SCAN's structures and magnetic orders in each method, but for weak moments and moves worth under 0.05 eV, and any change that r²SCAN found in a larger supercell is added in each. Unless it's noted otherwise, the r²SCAN and rev-vdW-DF2 values are VASP's, shifted by our DFT code's difference from it on single points in r²SCAN. The HSE06 value comes from the same code and supercells as its levels, with no dispersion forces. The rev-vdW-DF2 value comes from single points in VASP on r²SCAN's structures and spins, at each charge within 0.5 eV of the lowest in r²SCAN. HSE06's and rev-vdW-DF2's formation energies haven't been checked against measurements.", "r²SCAN": {"program": "VASP, shifted towards our DFT code", "charge": 1, "energy_eV": 5.55}, "HSE06": {"program": "our DFT code", "charge": 1, "energy_eV": 5.4, "by_charge_with_fermi_level_at_valence_band_top_eV": {"+3": 0.64, "+1": 2.68, "0": 7.57}}, "rev-vdW-DF2": {"program": "VASP, shifted towards our DFT code", "charge": 1, "energy_eV": 5.46}, "agreement": {"on_the_sign": "they agree", "spread_eV": 0.15, "spread_as_percent_of_the_mean_size": 3}}, "explaining_quantities": {"about": "These are for the first supercell, and the charges that came out stable, except those whose energy is only an estimate. Each functional relaxes from the last one's structure, and stops once it's predicted to gain under 8 meV more (16 in r²SCAN, after its first step), so distances may be a few hundredths of an Å off its own minimum, or still the last one's. One k-point can split bonds that should be equal, by as much as 6% for a soft centre in a narrow gap, and so a splitting of that size doesn't show a real distortion. A guest's move off its site may be false too. Orbitals are Kohn–Sham ones at the supercell's one k-point, which misses the band edges, and count from that functional's own valence-band top with no correction for the cell's charge, so they aren't transition levels. The nearest atoms needn't all be bonded.", "host_band_edges_on_r²SCAN's_structure_with_the_mean_potentials_aligned": {"r²SCAN": {"valence_band_top_eV": 0.0, "conduction_band_bottom_eV": 4.29}, "HSE06": {"valence_band_top_eV": -0.7, "conduction_band_bottom_eV": 4.68}}, "host_static_permittivity_in_r²SCAN_principal_values": [15.5, 19.6, 21.4], "r²SCAN": {"moments_and_shares": "within VASP's atomic spheres", "nearest_atoms_of_the_replaced_atom_Å": {"Hf": [2.04], "Zr": [2.07, 2.15], "O": [2.54]}, "by_charge": {"+3": {"nearest_atoms_Å": {"O": [2.02, 2.05, 2.65], "Zr": [2.56]}, "guest_off_its_site_Å": 1.5, "largest_move_of_a_host_atom_Å": 0.47, "the_cell's_moment_μB": 0, "highest_filled_orbital": {"eV": -0.12, "percent_on_the_guest": 16}, "lowest_empty_orbital": {"eV": 2.79, "percent_on_the_guest": 37}}, "+1": {"no_atom_moved_in_this_functional": true, "nearest_atoms_Å": {"Hf": [2.49], "Zr": [2.51, 2.73, 2.99], "O": [2.62, 2.71, 2.72, 2.81, 2.89, 2.91, 2.94, 2.98]}, "guest_off_its_site_Å": 0.81, "largest_move_of_a_host_atom_Å": 0.39, "the_cell's_moment_μB": 0, "highest_filled_orbital": {"eV": 0.04, "percent_on_the_guest": 20}, "lowest_empty_orbital": {"eV": 4.29, "percent_on_the_guest": 1}}, "0": {"nearest_atoms_Å": {"Zr": [2.5, 2.73, 3.01], "Hf": [2.5], "O": [2.63, 2.72, 2.75, 2.83, 2.91, 2.94, 2.97, 2.98]}, "guest_off_its_site_Å": 0.81, "largest_move_of_a_host_atom_Å": 0.42, "percent_of_the_trapped_carrier_on_the_guest": 1}}}, "HSE06": {"moments_and_shares": "Hirshfeld's and Voronoi's, in our DFT code", "nearest_atoms_of_the_replaced_atom_Å": {"Hf": [2.05], "Zr": [2.06, 2.14], "O": [2.53]}, "by_charge": {"+3": {"nearest_atoms_Å": {"O": [1.98, 2.02, 2.64], "Zr": [2.56]}, "guest_off_its_site_Å": 1.55, "largest_move_of_a_host_atom_Å": 0.46, "the_cell's_moment_μB": 0, "highest_filled_orbital": {"eV": 0.0, "percent_on_the_guest": 21}, "lowest_empty_orbital": {"eV": 4.28, "percent_on_the_guest": 35}}, "+1": {"nearest_atoms_Å": {"Hf": [2.49], "Zr": [2.5, 2.72, 3.0], "O": [2.62, 2.72, 2.72, 2.81, 2.87, 2.92, 2.95, 2.97]}, "guest_off_its_site_Å": 0.81, "largest_move_of_a_host_atom_Å": 0.4, "the_cell's_moment_μB": 0, "highest_filled_orbital": {"eV": 0.11, "percent_on_the_guest": 24}, "lowest_empty_orbital": {"eV": 5.48, "percent_on_the_guest": 2}}, "0": {"nearest_atoms_Å": {"Zr": [2.49, 2.73, 3.0], "Hf": [2.51], "O": [2.62, 2.7, 2.75, 2.82, 2.89, 2.93, 2.96, 2.98]}, "guest_off_its_site_Å": 0.84, "largest_move_of_a_host_atom_Å": 0.42, "the_cell's_moment_μB": 1, "moment_on_the_guest_μB": 0.03, "highest_filled_orbital": {"eV": 4.32, "percent_on_the_guest": 3}, "lowest_empty_orbital": {"eV": 5.55, "percent_on_the_guest": 2}}}}, "DD-RSH-CAM": {"moments_and_shares": "Hirshfeld's and Voronoi's, in our DFT code", "nearest_atoms_of_the_replaced_atom_Å": {"Hf": [2.05], "Zr": [2.06, 2.13], "O": [2.52]}, "by_charge": {"+3": {"nearest_atoms_Å": {"O": [1.94, 1.99, 2.62], "Zr": [2.57]}, "guest_off_its_site_Å": 1.64, "largest_move_of_a_host_atom_Å": 0.46, "the_cell's_moment_μB": 0, "highest_filled_orbital": {"eV": 0.16, "percent_on_the_guest": 25}, "lowest_empty_orbital": {"eV": 5.79, "percent_on_the_guest": 32}}, "+1": {"nearest_atoms_Å": {"Hf": [2.5], "Zr": [2.5, 2.72, 3.01], "O": [2.62, 2.7, 2.71, 2.81, 2.86, 2.91, 2.96, 2.99]}, "guest_off_its_site_Å": 0.84, "largest_move_of_a_host_atom_Å": 0.42, "the_cell's_moment_μB": 0, "highest_filled_orbital": {"eV": 0.17, "percent_on_the_guest": 28}, "lowest_empty_orbital": {"eV": 6.55, "percent_on_the_guest": 3}}, "0": {"nearest_atoms_Å": {"Zr": [2.49, 2.73, 3.01], "Hf": [2.51], "O": [2.62, 2.69, 2.74, 2.82, 2.88, 2.92, 2.97, 3.0]}, "guest_off_its_site_Å": 0.87, "largest_move_of_a_host_atom_Å": 0.41, "the_cell's_moment_μB": 1, "moment_on_the_guest_μB": 0.03, "highest_filled_orbital": {"eV": 4.65, "percent_on_the_guest": 3}, "lowest_empty_orbital": {"eV": 6.63, "percent_on_the_guest": 2}}, "-1": {"nearest_atoms_Å": {"Hf": [2.75], "O": [2.56, 2.57, 2.63, 2.8, 2.87, 2.96, 3.08], "Zr": [2.56, 2.66]}, "guest_off_its_site_Å": 1.16, "largest_move_of_a_host_atom_Å": 0.5, "the_cell's_moment_μB": 0, "highest_filled_orbital": {"eV": 4.8, "percent_on_the_guest": 8}, "lowest_empty_orbital": {"eV": 6.69, "percent_on_the_guest": 1}}}}}, "structure": {"host": {"relaxed_in": "r²SCAN", "relaxed_by": "our DFT code", "cell": {"a": 5.133, "b": 5.204, "c": 5.312, "alpha": 89.89, "beta": 80.57, "gamma": 89.85}, "sites": [["Hf", "2i", 0.2229, 0.4587, 0.2084], ["Zr", "2i", 0.2246, 0.0427, 0.7095], ["O", "2i", 0.0505, 0.7554, 0.9784], ["O", "2i", 0.052, 0.7403, 0.4782], ["O", "2i", 0.4289, 0.167, 0.3435], ["O", "2i", 0.4318, 0.3345, 0.8447]], "starting_structure": "an ordered model of a disordered alloy, made by putting other elements into a structure from the Materials Project or the Crystallography Open Database and relaxing it with the learned potential PET-OMat"}, "defect_in_r²SCAN": {"supercell_vectors_Å": [[-6.006, 5.199, -5.218], [-6.042, -5.209, -5.214], [-3.35, 0.023, 10.493]], "the_16_nearest_atoms_from_the_guest_by_charge_Å": {"+3": [["O", 0.59, -1.88, 0.47], ["O", -0.38, 1.6, -1.22], ["Zr", 2.24, -0.43, 1.15], ["O", 0.09, -1.21, -2.36], ["Zr", -1.7, -0.06, -2.09], ["O", -2.29, -1.51, -0.59], ["Hf", -1.27, 2.43, 0.6], ["O", 2.57, 1.1, -0.32], ["O", -2.73, 1.13, -0.39], ["O", -1.71, -1.5, 2.04], ["O", -2.0, 1.2, 2.21], ["O", 1.12, -0.93, 2.87], ["O", 0.62, 3.14, 0.45], ["Hf", -1.21, -3.03, 0.67], ["O", 2.95, -1.49, -0.56], ["Hf", 1.39, -2.61, -1.59]], "+1": [["Hf", -1.1, 2.23, -0.16], ["Zr", 2.35, -0.81, 0.37], ["O", 1.02, -2.4, -0.24], ["O", -0.34, 1.54, -2.2], ["O", -1.98, 0.95, 1.61], ["Zr", -0.49, -0.28, 2.67], ["O", -1.57, -1.85, 1.42], ["O", 1.31, -1.27, 2.24], ["O", -2.56, 0.9, -1.04], ["O", -2.04, -1.72, -1.24], ["O", 2.68, 0.77, -1.05], ["Zr", -1.36, -0.21, -2.65], ["O", 0.78, 2.94, -0.33], ["O", 0.42, -1.28, -2.85], ["Zr", -3.14, -0.66, 0.39], ["Hf", -0.88, -3.26, -0.03]], "0": [["Zr", 2.33, -0.81, 0.42], ["Hf", -1.13, 2.23, -0.14], ["O", 0.94, -2.45, -0.24], ["O", -0.38, 1.55, -2.19], ["Zr", -0.52, -0.27, 2.66], ["O", -2.02, 0.96, 1.61], ["O", -1.61, -1.84, 1.41], ["O", 1.28, -1.27, 2.27], ["O", -2.6, 0.9, -1.03], ["O", 2.65, 0.8, -1.08], ["O", -2.1, -1.71, -1.24], ["Zr", -1.41, -0.2, -2.65], ["O", 0.74, 2.94, -0.31], ["O", 0.37, -1.26, -2.86], ["Zr", -3.19, -0.67, 0.4], ["Hf", -0.92, -3.27, -0.06]]}}}, "notes": {"on all the methods": ["Charges from +3 to −1 were calculated, in a supercell of 72 atoms whose images lie 9.5 Å apart. There, at one mean-value k-point, away from Γ, VASP relaxed 116 defect structures with PBEsol, and then, with r²SCAN, the best at each charge that the defect held. A relaxation stops, often at its first step in the second functional, once it is predicted to gain under 4 meV more in the first or 8 meV in the second (16 after its first step), and that gain is counted. One that runs out of steps may have up to 50 meV left. The size correction (after Kumagai and Oba) uses a static permittivity of 16 to 21 by axis. Of the structures in PBEsol, 48 began from random distortions on the reported site, at charges of +3, +2, +1 and −1, and one of these came to no usable end. Where PBEsol left other forms near the best there, the lowest few were relaxed in r²SCAN too. Last, six in PBEsol began from the best structure of a nearby charge. That stage found no clearly lower state that is counted. Each of three sites of O had its own search through the charges. The numbers here are for the site O3, on which the defect costs least in r²SCAN, to within 0.05 eV, at a charge of 0. Of the four sites that O has, only three were calculated.", "The levels on the other sites are only for information, and are from r²SCAN's energies in the first supercell, counted from HSE06's valence-band top. On O2 it costs 0.89 eV more in mid-gap, and has (+1/0) at 4.65 eV. On O1 it costs 1.13 eV more in mid-gap, and has (+1/0) at 4.64 eV.", "Only the nearest neighbours are listed, so longer bonds may be left out.", "An element's sites are numbered in the order in which the structure lists them.", "Every value leaves out spin–orbit coupling, which in r²SCAN hardly changes the host's gap.", "The host was relaxed with its symmetry kept. On a coarser k-mesh that both codes took, VASP's gap with the supercell's PAW files differs from our DFT code's in HSE06 by −0.027 eV (−0.5%), and in DD-RSH-CAM by −0.047 eV (−0.7%). The conduction-band bottom is set by our DFT code's gap, so depths below it from VASP's cells would change by as much against VASP's own.", "DD-RSH-CAM's share of exact exchange comes from the electronic permittivity in r²SCAN, and wasn't made self-consistent. Fitted to the screening in the random-phase approximation on r²SCAN's bands, its inverse range is 1.49 Å⁻¹.", "The search can still miss a lower structure. In 91 settled defects of a random sample, twelve further random starting structures at each charge that they held lowered the least energy at some Fermi level by over 0.1 eV in 11, in r²SCAN's first supercell. The median of those falls was 0.4 eV (17% of the gap), and the largest 1.9 eV. Counting unstable charges too, 27 of 424 states fell by over 0.1 eV. This record's values include no such further random structures.", "To scale any error here, 0.1 eV is 1.9% of this crystal's gap in HSE06. The tests and other runs of ours that the methods' notes cite mostly used earlier builds of the programs."], "on r²SCAN": ["Aligned by the mean electrostatic potential, HSE06's valence-band top lies 0.70 eV below r²SCAN's, and its conduction-band bottom 0.39 eV above r²SCAN's, whose gap is 4.29 eV with the supercell's settings. Unless it is said below, a deep level stays put while those edges move, so its depth changes by that edge's shift.", "With r²SCAN, VASP also relaxed the states that are stable or nearly so in a larger supercell, of 144 atoms whose images lie 12.4 Å apart, and corrected them likewise. That changed their energies by +0.05 eV at +3, +0.03 eV at +2, −0.01 eV at +1, −0.02 eV at 0 with the electron trapped and +0.06 eV at −1. The results include those changes, while the structures and the relaxation that follows a capture are the first cell's. Any other charge takes the change of the nearest one that was repeated without a trapped carrier. Counting from the valence-band top, the first cell alone gave (+3/+1) at 0.98 eV; (+1/0) at 4.61 eV.", "The level (+3/+1) takes more than one electron at once (negative U), and there the charge +2 lies 0.19 eV higher. At the level (+1/0) the electron is localised on a single Zr (one with 1 Br and 6 O neighbours). Its energy is taken from the orbital that it fills, in the distorted cell with that orbital empty, since r²SCAN would spread it out, and moves with the conduction-band bottom from r²SCAN to HSE06. It isn't known whether the defect can turn negative, since no starting structure put a second electron into the first one's distortion.", "At a charge of +1, it has 1 Hf at 2.49 Å, 3 Zr at 2.51 to 2.99 Å and 8 O at 2.62 to 2.98 Å, where O had 1 Hf at 2.04 Å, 2 Zr at 2.06 to 2.15 Å and 5 O at 2.54 to 2.96 Å, and lies 0.8 Å off the site. At a charge of +3, it has 2 O at 2.02 to 2.05 Å, where O had 1 Hf at 2.04 Å and 2 Zr at 2.06 to 2.15 Å (of which 1 Hf is now 2.81 Å away and 2 Zr are now 2.56 to 3.44 Å away), and lies 1.5 Å off the site. At a charge of 0 the defect has the localised electron. 52% of its orbital is on one Zr, with 14% on another Zr nearby. The first Zr's 6 bonds to O, of 2.03 to 2.20 Å, change by between −0.01 and +0.09 Å, and its bond to Br, of 2.51 Å, hardly changes.", "At a charge of −1 it or the atoms near it can rearrange, but the best such structure that was found misses being stable by 0.23 eV where it comes nearest: it has 2 Hf at 2.46 to 2.80 Å, 2 Zr at 2.56 to 2.66 Å and 6 O at 2.57 to 2.97 Å, where O had 1 Hf at 2.04 Å, 2 Zr at 2.06 to 2.15 Å and 2 O at 2.59 to 2.95 Å, and lies 1.2 Å off the site.", "At a charge of +3 the defect can capture an electron from the conduction-band bottom, which frees 4.24 eV. The atoms then move, by 5.5 amu^½ Å in mass-weighted distance, and give 2.54 eV to phonons, so the emission peaks at 1.70 eV. Of that relaxation, 0.33 eV is the correction for the cell's size, mostly for the ions' polarisation beyond it. The motion and its forces are only those within the cell. By the forces that set off that motion, the phonons' mean energy is 50 meV, and so the Huang–Rhys factor is 50. That makes the band 0.84 eV wide at half its height in the cold, and 0.97 eV at 300 K. The two states' parabolas cross 0.28 eV up, which is the classical barrier to capture without light. Any error in HSE06's gap passes into these energies. This capture is at the level (+3/+2), 1.14 eV above the valence-band top and 4.24 eV below the conduction-band bottom. That isn't among the levels above, since the state at a charge of +2 misses being stable by 0.19 eV where it comes nearest. In that state, with one unpaired electron and 79% of the atoms' spin on two O and one Br, it has 8 O at 2.46 to 2.91 Å, 3 Zr at 2.53 to 3.00 Å and 1 Hf at 2.58 Å, where O had 1 Hf at 2.04 Å, 2 Zr at 2.06 to 2.15 Å and 3 O at 2.54 to 2.96 Å, and lies 1.1 Å off the site. Stiff modes rule the phonons' mean energy, so the Huang–Rhys factor is a lower bound. The electron is taken from its band's edge, though by this method it first traps itself in this crystal, by 0.17 eV, which would lower the zero-phonon line by as much. In our tests of an earlier version of this method in GaN, emission peaks were 0.15 to 0.9 eV too low, or 4 to 26% of its gap.", "By this method an electron also traps itself in the perfect crystal, by 0.17 eV, so no more than the rest of its depth binds it to the defect.", "Br₂ and O₂ are taken as no richer than at 1000 K and 1 bar, and all else is at 0 K. With the Fermi level less than 0.80 eV above the valence-band top its energy is below zero, so it would form until it had pushed the Fermi level back.", "HSE06 often makes so wide a gap too narrow, by a few tenths of an eV or, in the widest, by over 2 eV, so levels may lie further from one edge or both than is given, and one just inside the true gap may be missed. The edges' error also passes into the formation energies of charged states, and of those with a shallow or localised carrier.", "The chemical potentials rest on energies at 0 K in r²SCAN, by our DFT code, of the elements, the host and any competing phases, each relaxed within its symmetry and searched for lower magnetic states in small cells. Those phases were picked from lists of known and predicted crystals by earlier calculations and learned potentials' estimates, so one may have been missed. Unmeasured cells that seem to be only the host with a little of the guest weren't counted.", "The formation energy depends only on the difference between the two chemical potentials, and other pairs may give the same."], "on HSE06": ["Our DFT code then relaxed the perfect cell and six of the defect's structures in HSE06, on the same lattice. The perfect cell's atoms moved by up to 0.02 Å, which gained 0.10 eV, and the defect's structures were given the same moves beforehand. The valence-band top and the gap of 5.45 eV are HSE06's by our DFT code for the crystal's own cell, whose atoms were relaxed likewise, but on a k-mesh and with its symmetry kept. That widened the gap by 0.07 eV.", "At each structure's end our DFT code searched for a lower electronic state, with the net spin free. The atoms were held in that search, so it can miss a state that is lower only once they have moved. For the states that count it found none more than 0.03 eV lower.", "With r²SCAN, VASP also relaxed the states that are stable or nearly so in a larger supercell, of 144 atoms whose images lie 12.4 Å apart, and corrected them likewise. That changed their energies by +0.05 eV at +3, +0.03 eV at +2, −0.01 eV at +1, −0.02 eV at 0 and +0.06 eV at −1. HSE06 wasn't run in that cell, and its energies at those charges are given the same changes. Any other charge takes the change of the nearest one that was repeated without a trapped carrier. Where its own electron is spread and not trapped, that state takes the change of the one without it.", "As the Fermi level rises through the gap, the defect's charge goes from +3 to +1, then 0. (+3/+1) lies 1.02 eV above the valence-band top and 4.43 eV below the conduction-band bottom. It takes more than one electron at once (negative U), and there the charge +2 lies 0.30 eV higher. (+1/0) lies 4.89 eV above the valence-band top and 0.56 eV below the conduction-band bottom. No negative state was found to be stable in the gap (but no starting structure put a second electron into the first one's distortion).", "Counting from the valence-band top, the study from r²SCAN's energies, in HSE06's gap of 5.38 eV on r²SCAN's structure, has (+3/+1) at 0.95 eV; (+1/0) at 4.60 eV. That study's energy at a charge of 0 isn't plain r²SCAN's, whose self-interaction tends to spread a carrier. The trapped electron's energy is taken from its orbital, as calculated in the same structure without that carrier.", "At a charge of +1, it has 1 Hf at 2.49 Å, 3 Zr at 2.50 to 3.00 Å and 8 O at 2.62 to 2.97 Å, where O had 1 Hf at 2.05 Å, 2 Zr at 2.05 to 2.14 Å and 5 O at 2.53 to 2.96 Å, and lies 0.8 Å off the site. At a charge of 0, with one unpaired electron and 46% of the atoms' spin on one Zr, it has 3 Zr at 2.49 to 3.00 Å, 1 Hf at 2.51 Å and 8 O at 2.62 to 2.98 Å, where O had 1 Hf at 2.05 Å, 2 Zr at 2.05 to 2.14 Å and 5 O at 2.53 to 2.96 Å, and lies 0.8 Å off the site. At a charge of +3, it has 2 O at 1.98 to 2.02 Å, where O had 1 Hf at 2.05 Å and 2 Zr at 2.05 to 2.14 Å (of which 1 Hf is now 2.83 Å away and 2 Zr are now 2.56 to 3.47 Å away), and lies 1.5 Å off the site.", "The defect's own relaxation in HSE06 gained 0.05 eV at +3, 0.13 eV at +2, 0.01 eV at +1, 0.01 eV at 0 and 0.02 eV at −1. With self-interaction taken out, the study in r²SCAN traps an electron 0.78 eV from the conduction-band bottom, at a charge of 0. Methods can differ by half an eV or more on such a carrier, even on one structure.", "The following capture's numbers are only for information, and aren't settled, since one of its two states isn't counted as stable. At a charge of +3 the defect can capture an electron from the conduction-band bottom, which frees 4.13 eV. The atoms then move, by 5.9 amu^½ Å in mass-weighted distance, and give 2.75 eV to phonons, so the emission peaks at 1.39 eV. Of that relaxation, 0.31 eV is the correction for the cell's size, mostly for the ions' polarisation beyond it. The motion and its forces are only those within the cell. By the forces that set off that motion, the phonons' mean energy is 53 meV, and so the Huang–Rhys factor is 52. That makes the band 0.89 eV wide at half its height in the cold, and 1.02 eV at 300 K. The two states' parabolas cross 0.18 eV up, which is the classical barrier to capture without light. Any error in HSE06's gap passes into these energies. This capture is at the level (+3/+2), 1.32 eV above the valence-band top and 4.13 eV below the conduction-band bottom. That isn't among the levels above, since the state at a charge of +2 misses being stable by 0.30 eV where it comes nearest. In that state, with one unpaired electron and 81% of the atoms' spin on one O and one Br, it has 3 O at 2.34 to 2.84 Å, 1 Hf at 2.53 Å and 2 Zr at 2.55 to 2.82 Å, where O had 1 Hf at 2.05 Å and 2 Zr at 2.05 to 2.14 Å (of which 1 Zr is now 3.06 Å away), and lies 1.1 Å off the site.", "HSE06 often makes so wide a gap too narrow, by a few tenths of an eV or, in the widest, by over 2 eV, so levels may lie further from one edge or both than is given, and one just inside the true gap may be missed."], "on DD-RSH-CAM": ["Our DFT code then relaxed the perfect cell and six of the defect's structures in DD-RSH-CAM, on the same lattice. The perfect cell's atoms moved by up to 0.06 Å, which gained 0.20 eV, and the defect's structures were given the same moves beforehand. The valence-band top and the gap of 6.53 eV are DD-RSH-CAM's by our DFT code for the crystal's own cell, whose atoms were relaxed likewise, but on a k-mesh and with its symmetry kept. That widened the gap by 0.14 eV. DD-RSH-CAM's share of exact exchange falls from 100% at short range to 21% at long range, which is the inverse of the crystal's electronic permittivity, and is half way between at 0.3 Å. Where a band edge is made of d levels whose shell isn't full, DD-RSH-CAM's gap can be far too wide: by 1 to 3 eV in the monoxides from MnO to NiO (Liu et al., 2020, J. Phys.: Condens. Matter 32, 015502). In our tests it is 0.7 eV too wide in TiO₂, whose shell is empty, and in LiCoO₂, whose cobalt has no moment, it is 6.5 eV where HSE06 gives 4.2.", "At each structure's end our DFT code searched for a lower electronic state, with the net spin free. The atoms were held in that search, so it can miss a state that is lower only once they have moved. For the states that count it found none more than 0.03 eV lower.", "With r²SCAN, VASP also relaxed the states that are stable or nearly so in a larger supercell, of 144 atoms whose images lie 12.4 Å apart, and corrected them likewise. That changed their energies by +0.05 eV at +3, +0.03 eV at +2, −0.01 eV at +1, −0.02 eV at 0 and +0.06 eV at −1. DD-RSH-CAM wasn't run in that cell, and its energies at those charges are given the same changes. Any other charge takes the change of the nearest one that was repeated without a trapped carrier. Where its own electron is spread and not trapped, that state takes the change of the one without it.", "As the Fermi level rises through the gap, the defect's charge goes from +3 to +1, then 0, then −1. (+3/+1) lies 1.68 eV above the valence-band top and 4.84 eV below the conduction-band bottom. It takes more than one electron at once (negative U), and there the charge +2 lies 0.15 eV higher. (+1/0) lies 5.62 eV above the valence-band top and 0.91 eV below the conduction-band bottom. (0/−1) lies 6.21 eV above the valence-band top and 0.32 eV below the conduction-band bottom.", "Counting from the valence-band top, the study from r²SCAN's energies, in HSE06's gap of 5.4 eV, has (+3/+1) at 0.95 eV; (+1/0) at 4.60 eV. That puts (+3/+1) 4.43 eV and (+1/0) 0.78 eV below HSE06's conduction-band bottom. That study's energy at a charge of 0 isn't plain r²SCAN's, whose self-interaction tends to spread a carrier. The trapped electron's energy is taken from its orbital, as calculated in the same structure without that carrier.", "At a charge of +1, it has 1 Hf at 2.50 Å, 3 Zr at 2.50 to 3.01 Å and 8 O at 2.62 to 2.99 Å, where O had 1 Hf at 2.05 Å, 2 Zr at 2.05 to 2.13 Å and 5 O at 2.53 to 2.99 Å, and lies 0.8 Å off the site. At a charge of 0, with one unpaired electron and 51% of the atoms' spin on one Zr, it has 3 Zr at 2.49 to 3.01 Å, 1 Hf at 2.51 Å and 8 O at 2.62 to 3.00 Å, where O had 1 Hf at 2.05 Å, 2 Zr at 2.05 to 2.13 Å and 5 O at 2.53 to 2.99 Å, and lies 0.9 Å off the site. At a charge of +3, it has 2 O at 1.94 to 1.99 Å, where O had 1 Hf at 2.05 Å and 2 Zr at 2.05 to 2.13 Å (of which 1 Hf is now 2.87 Å away and 2 Zr are now 2.57 to 3.52 Å away), and lies 1.6 Å off the site.", "The defect's own relaxation in DD-RSH-CAM gained 0.16 eV at +3, 0.31 eV at +2, 0.04 eV at +1, 0.05 eV at 0 and 0.06 eV at −1. With self-interaction taken out, the study in r²SCAN traps an electron 0.78 eV from the conduction-band bottom, at a charge of 0. Methods can differ by half an eV or more on such a carrier, even on one structure.", "The following capture's numbers are only for information, and aren't settled, since one of its two states isn't counted as stable. At a charge of +3 the defect can capture an electron from the conduction-band bottom, which frees 4.69 eV. The atoms then move, by 6.7 amu^½ Å in mass-weighted distance, and give 3.33 eV to phonons, so the emission peaks at 1.36 eV. Of that relaxation, 0.32 eV is the correction for the cell's size, mostly for the ions' polarisation beyond it. The motion and its forces are only those within the cell. By the forces that set off that motion, the phonons' mean energy is 52 meV, and so the Huang–Rhys factor is 64. That makes the band 0.98 eV wide at half its height in the cold, and 1.12 eV at 300 K. The two states' parabolas cross 0.14 eV up, which is the classical barrier to capture without light. Any error in DD-RSH-CAM's gap passes into these energies. This capture is at the level (+3/+2), 1.84 eV above the valence-band top and 4.69 eV below the conduction-band bottom. That isn't among the levels above, since the state at a charge of +2 misses being stable by 0.15 eV where it comes nearest. In that state, with one unpaired electron and 67% of the atoms' spin on one O, it has 4 O at 2.37 to 2.84 Å, 1 Hf at 2.52 Å and 2 Zr at 2.56 to 2.85 Å, where O had 1 Hf at 2.05 Å, 2 Zr at 2.05 to 2.13 Å and 1 O at 2.53 Å (of which 1 Zr is now 3.03 Å away), and lies 1.1 Å off the site.", "No starting structure put a second electron into the first one's distortion, so a state with two may lie lower than any here, which would deepen its level or add one.", "In the study in r²SCAN, the last electron at a charge of −1 is bound hardly more deeply, if at all, than one that traps itself in the perfect crystal, which gains 0.17 eV with its self-interaction avoided. So it may belong or pass to the host, and that charge may not be stable."]}, "run_times": ["HSE06 single point, with a search for lower states, in our DFT code, 2 runs (72 atoms): 518 to 1,363 s each on 8 vCPUs (AMD EPYC, Intel Xeon).", "HSE06 relaxation, with a search for lower states, in our DFT code, 7 runs (72 atoms): 307 to 3,933 s each on 8 vCPUs (AMD EPYC, Intel Xeon).", "HSE06 band edges of the host in our DFT code (12 atoms): 26 s on 16 vCPUs (AMD EPYC).", "HSE06 relaxation of the host's own cell in our DFT code (12 atoms): 180 s on 8 vCPUs (Intel Xeon).", "HSE06 band edges of the host in our DFT code (12 atoms): 40 s on 8 vCPUs (AMD EPYC).", "DD-RSH-CAM single point, with a search for lower states, in our DFT code, 2 runs (72 atoms): 738 to 2,066 s each on 8 vCPUs (AMD EPYC, Intel Xeon).", "DD-RSH-CAM relaxation, with a search for lower states, in our DFT code, 7 runs (72 atoms): 609 to 4,191 s each on 8 vCPUs (AMD EPYC, Intel Xeon).", "DD-RSH-CAM band edges of the host in our DFT code (12 atoms): 32 s on 16 vCPUs (AMD EPYC).", "DD-RSH-CAM relaxation of the host's own cell in our DFT code (12 atoms): 278 s on 8 vCPUs (Intel Xeon).", "DD-RSH-CAM band edges of the host in our DFT code (12 atoms): 132 s on 8 vCPUs (AMD EPYC).", "HSE06 single point of a reference in our DFT code, 2 runs (2 to 4 atoms): 10 to 15 s each on 8 vCPUs (AMD EPYC).", "r²SCAN single point, with a search for lower states, in our DFT code, 4 runs (72 atoms): 38 to 220 s each on 8 vCPUs (AMD EPYC, Intel Xeon).", "r²SCAN single point of a reference in our DFT code, 2 runs (2 to 4 atoms): 4 to 9 s each on 8 vCPUs (AMD EPYC, Intel Xeon).", "G₀W₀ of the host in our DFT code (12 atoms): 14 s on 16 vCPUs (AMD EPYC).", "G₀W₀ of a doped supercell in our DFT code, 2 runs (72 atoms): 57 to 142 s each on 16 vCPUs (AMD EPYC, Intel Xeon)."]}